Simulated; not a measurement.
{"formula": "SrBi2Nb2O9", "space_group": "Cmc2_1", "property": "relaxed structure and ground state", "method": {"name": "PBE+D3", "program": "dft", "in_general": "The crystal is relaxed with density functional theory in a plane-wave PAW code, using PBE+D3, with spin. That is PBE, a GGA functional, with the D3(BJ) correction for dispersion forces. DFT starts from a learned potential's guess (PET-MAD or PET-OMat) where that lies near the starting structure, and from the starting structure too where the guess goes far. A few collinear magnetic orders are tried wherever a moment survives, and the relaxation keeps the starting symmetry unless such an order lowers it. All this is at 0 K, for perfectly ordered crystals, without zero-point energy, spin–orbit coupling or a Hubbard U.", "caveats": ["Spin–orbit coupling, which is left out, may narrow this gap. In our tests on 266 insulators with bismuth, pooled over methods from PBE and r²SCAN to hybrids and G₀W₀, it took 0.45 eV off the gap in the median, and up to 1.7."]}, "structure": {"cell": {"a": 24.898, "b": 5.569, "c": 5.581}, "sites": [["Sr", "4a", 0, 0.2482, 0], ["Bi", "8b", 0.1995, 0.221, 0.0596], ["Nb", "8b", 0.0841, 0.2516, 0.4922], ["O", "4a", 0, 0.302, 0.4583], ["O", "8b", 0.0676, 0.0244, 0.7388], ["O", "8b", 0.0866, 0.4669, 0.1861], ["O", "8b", 0.1575, 0.1807, 0.4604], ["O", "8b", 0.2484, 0.4877, 0.2772]], "relaxed_in": "PBE+D3", "starting_structure": "a calculated one from the Materials Project", "before_relaxation": {"space_group": "Cmc2_1", "cell": {"a": 25.405, "b": 5.648, "c": 5.688}, "sites": [["Sr", "4a", 0, 0.2484, 0], ["Bi", "8b", 0.2003, 0.2138, 0.0822], ["Nb", "8b", 0.0827, 0.2513, 0.4919], ["O", "4a", 0, 0.3065, 0.4506], ["O", "8b", 0.0653, 0.0242, 0.7326], ["O", "8b", 0.0863, 0.471, 0.1856], ["O", "8b", 0.1551, 0.1689, 0.4544], ["O", "8b", 0.2493, 0.4784, 0.291]]}}, "values": {"volume_Å3_per_atom": 13.82, "density_g_per_cm3": 7.17, "formation_energy_eV_per_atom": -2.339, "band_gap_eV": 2.5, "least_direct_gap_eV": 2.5, "magnetic_order": "none"}, "notes_on_the_results": {"notes": ["Relaxed SrBi₂Nb₂O₉: space group Cmc2_1, 28 atoms in the primitive cell, 13.82 Å³ per atom, 7.17 g/cm³", "Neighbours: Sr has 10 O (8 at 2.52 to 2.68 and 2 at 3.04 to 3.07 Å) [2 more O at 3.20 Å]. Bi has 6 O at 2.20 to 2.57 Å. Nb has 6 O at 1.88 to 2.13 Å [NbO₆ octahedron, uneven bonds, angles 81 to 101°]. O1 has 2 Nb at 2.12 Å (162° apart) and 4 Sr (2 at 2.52 to 2.58 and 2 at 3.04 to 3.07 Å). O2 has 2 Nb at 1.91 and 2.13 Å (156° apart) and 2 Sr at 2.55 and 2.63 Å. O3 has 2 Nb at 1.91 and 2.09 Å (159° apart) and 1 Sr at 2.68 Å. O4 has 1 Nb at 1.88 Å and 2 Bi at 2.48 and 2.53 Å. O5 has 4 Bi at 2.20 to 2.57 Å. The shortest Sr–Nb distance is 3.45 Å, Bi–Bi 3.72 Å, Bi–Nb 3.76 Å, Sr–Sr 3.93 Å and Nb–Nb 3.93 Å.", "Formation energy: −2.339 eV per atom, from fcc Sr (space group Fm-3m), rhombohedral Bi (space group R-3m), bcc Nb (space group Im-3m) and O₂ molecules.", "Magnetism: no moments survive from a start with parallel spins.", "Band gap (PBE+D3): 2.50 eV, direct, at the zone-boundary point k = (1, 0, 0). The conduction bands are as low at Γ, to within 0.01 eV. Spin–orbit coupling, which is left out, may narrow this gap. In our tests on 266 insulators with bismuth, pooled over methods from PBE and r²SCAN to hybrids and G₀W₀, it took 0.45 eV off the gap in the median, and up to 1.7. Here k is in the reciprocal axes of the conventional cell."]}, "run_times": {"this_calculation": ["The learned potential PET-MAD, first guess at the structure, which DFT may not use (28 atoms): 14 s on 4 vCPUs (AMD EPYC).", "PBE+D3 single point, 2 runs (28 atoms): 23 s (36 k-points, spin-polarised) and 27 s (100 k-points) on 4 vCPUs (AMD EPYC).", "PBE+D3 relaxation (28 atoms, 36 k-points, 8 steps): 14 s on 16 vCPUs (Intel Xeon).", "PBE+D3 single point with band energies (28 atoms, 36 k-points, bands at 43 k-points): 16 s on 16 vCPUs (Intel Xeon).", "PBE+D3 single point with band energies (28 atoms, 36 k-points, bands at 10 k-points): 16 s on 4 vCPUs (AMD EPYC).", "s-dftd3, D3 dispersion energies at several volumes (28 atoms): 2 s on 4 vCPUs (AMD EPYC).", "Together these used 13 vCPU-minutes."]}}